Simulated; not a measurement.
{"formula": "Fe2GeO4", "space_group": "R3m", "property": "relaxed structure and ground state", "method": {"name": "PBEsol", "program": "dft", "in_general": "The crystal is relaxed with density functional theory in a plane-wave PAW code, using PBEsol, a GGA functional, with spin. DFT starts from a learned potential's guess (PET-MAD or PET-OMat) where that lies near the starting structure, and from the starting structure too where the guess goes far. A few collinear magnetic orders are tried wherever a moment survives, and the relaxation keeps the starting symmetry unless such an order lowers it. All this is at 0 K, for perfectly ordered crystals, without zero-point energy, spin–orbit coupling, a Hubbard U or long-range dispersion forces.", "caveats": ["The ground state's runs didn't search the filling of the open d or f shell, so a state of lower energy, perhaps with a gap, may have been missed."]}, "structure": {"cell": {"a": 5.932, "c": 14.258}, "sites": [["Fe", "3a", 0, 0, 0], ["Fe", "9b", 0.165, 0.835, 0.8546], ["Ge", "3a", 0, 0, 0.3968], ["Ge", "3a", 0, 0, 0.645], ["O", "3a", 0, 0, 0.2699], ["O", "3a", 0, 0, 0.7695], ["O", "9b", 0.1599, 0.8401, 0.5986], ["O", "9b", 0.1649, 0.8351, 0.0984]], "relaxed_in": "PBEsol", "starting_structure": "a measured one from the Crystallography Open Database", "before_relaxation": {"space_group": "Fd-3m", "origin_choice": 2, "cell": {"a": 8.413}, "sites": [["Fe", "16c", 0, 0, 0], ["Ge", "8b", 0.375, 0.375, 0.375], ["O", "32e", 0.2534, 0.2534, 0.2534]]}}, "values": {"volume_Å3_per_atom": 10.35, "density_g_per_cm3": 5.69, "formation_energy_eV_per_atom": -1.274, "band_gap_eV": 0.0, "magnetic_order": "antiferromagnetic", "net_spin_moment_μB_per_formula_unit": 0.0, "largest_atomic_spin_moment_μB": 3.34}, "measured": ["Measured at an unlisted temperature, in space group Fd-3m: a = 8.413 Å (Welch et al., Mineralogical Magazine, 2001; COD 9009520). The relaxed volume is 2.7% smaller. The relaxed crystal is less symmetric than the measured one: its cell's shape differs by strains of up to 1.3%, and its atoms are displaced by up to 0.25 Å."], "notes_on_the_results": {"notes": ["Relaxed Fe₂GeO₄: space group R3m, 14 atoms in the primitive cell, 10.35 Å³ per atom, 5.69 g/cm³", "The crystal began in space group Fd-3m with 14 atoms in the primitive cell, and lost some of that symmetry.", "Neighbours: Fe1 has 6 O (3 at 2.03 and 3 at 2.20 Å) and 3 Fe at 2.68 Å [FeO₆ octahedron, angles 84 to 99°]. Fe2 has 6 O at 2.06 to 2.14 Å and 1 Fe at 2.68 Å [FeO₆ octahedron, angles 87 to 97°]. Ge1 has 4 O (3 at 1.80 and 1 at 1.81 Å) [GeO₄ tetrahedron, angles 106 to 113°]. Ge2 has 4 O (3 at 1.77 and 1 at 1.78 Å) [GeO₄ tetrahedron]. O1, O2, O3 and O4 have 1 Ge at 1.77 to 1.81 Å and 3 Fe at 2.03 to 2.20 Å. The shortest Fe–Ge distance is 3.44 Å and Ge–Ge 3.54 Å.", "Formation energy: −1.274 eV per atom, from hcp Fe (space group P6_3/mmc, antiferromagnetic in PBEsol, unlike the real metal; PBEsol puts this form 37 meV per atom lower than bcc Fe), Ge (space group Fd-3m) and O₂ molecules.", "Magnetism: undecided, since the lowest states are too close to rank with confidence. One has a net moment of 8.0 μB per formula unit, and the results here are for another, which is antiferromagnetic, with no net moment. Spins are parallel out to 3.00 Å, and opposed in all of the Fe1–Fe2 pairs at 3.19 Å. The spins form (001) layers 2.1 to 2.7 Å apart, two up and two down. In the usual cubic axes of the undistorted crystal, they are (111) layers. The moments within atomic spheres, whose radii are about 0.4 of each atom's shortest bond and so grow with it, are Fe2 ±3.34, Fe1 ±3.24, O3 ±0.15, O4 ±0.05, O2 ±0.13, O1 ±0.14 μB.", "This is the lowest state found from six collinear starts. On the structure relaxed from parallel spins, rougher runs with fewer k-points give the states these energies in meV per Fe, by the share of Fe–Fe pairs that are opposed: parallel, 0; this order (1/4 at 2.95 Å and half at 5.11 Å), +49; 1/3 at 2.95 Å and 2/3 at 5.11 Å, +63; 2/3 at 2.95 Å and 1/3 at 5.11 Å, +134. With each relaxed and with the full k-points, this state lies 1.1 meV per Fe below parallel spins. The list leaves out further states, from +171 up.", "This order ends lower than in the list, after a relaxation that strains the crystal by up to 1.3% and shifts atoms by up to 0.24 Å.", "The Fe ions lie on a symmetry axis with their d level partly filled, and no run started from a Jahn–Teller distortion that alternates from ion to ion. So PBEsol could have missed a gap that needs such a distortion, or an order of the orbitals or charges.", "Band gap (PBEsol): none, so it is a metal. The density of states at the Fermi level, averaged over about 0.1 eV, is 0.35 per eV per atom."]}, "run_times": {"this_calculation": ["PBEsol single point, 11 runs: from 7 s (14 atoms, 5×5×5 k-mesh, light settings) to 33 s (28 atoms, 64 k-points, spin-polarised, light settings) on 4 vCPUs (Intel Xeon), summing to 3.2 min.", "PBEsol single point (28 atoms, 432 k-points, spin-polarised): 2.2 min on 16 vCPUs (Intel Xeon).", "PBEsol relaxation, 2 runs (spin-polarised): 8 s (14 atoms, 7×7×7 k-mesh, 5 steps) and 65 s (28 atoms, 196 k-points, 9 steps) on 16 vCPUs (Intel Xeon).", "PBEsol relaxation (14 atoms, 7×7×7 k-mesh, 8 steps): 11 s on 4 vCPUs (Intel Xeon).", "PBEsol single point with band energies (28 atoms, 432 k-points, bands at 98 k-points, spin-polarised): 98 s on 16 vCPUs (Intel Xeon).", "Together these used 94 vCPU-minutes."]}}